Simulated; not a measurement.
{"property": "migration barrier of a dopant or an impurity", "host": "Al2O3", "host_structure": "θ-phase", "guest": "N", "defect": "interstitial N", "charge": -3, "unpaired_electrons": 0, "choice_of_charge": "A rough first look in r²SCAN tried the charges +3, +1, −1 and −3. This one was taken as the lowest of those over part of the gap. It needn't be the stable one at a given Fermi level.", "definition": "The highest point of the lowest path that was found on which the guest can travel without end in at least one direction, counted from the defect's lowest form (a form is a relaxed local minimum), at a fixed charge and spin. As for diffusion in equilibrium, the path needn't pass through that form, though a guest that starts there has to get out of it first. The guest may take a host atom's site while that atom stays beside it (within 3.3 Å for the lowest form, unless the path has a lower one, and about 4.7 Å on the way, or 0.3 Å more in the larger cell). It leaves out the energy to form the defect, and any trapping at others.", "method": "Plane-wave PAW DFT in our DFT code, on the host's r²SCAN lattice, with the supercell fixed and all atoms free. Forms were relaxed from many starts and joined by climbing-image elastic bands, in r²SCAN at 420 eV, in 100 sites with one mean-value k-point. The search then went on from its low forms and hops in 240 sites with the Γ point. In all it took 212 relaxations and 194 bands in r²SCAN. r²SCAN's barrier is from single points on the deciding structures, at 520 eV with one mean-value k-point. HSE06's adds to each of those the change from r²SCAN to HSE06 in the 100-site cell, where both relaxed the forms and the bands. HSE06 had no search of its own. The barrier has no spin polarisation. Single points at 420 eV, with the searches' k-points, then tested the lowest form and the highest saddle against r²SCAN's triplet and, if that lay under 2.5 eV above, against a start with opposite spins. Warnings about magnetism can come from those. A charged cell has a uniform background, and no correction, which would nearly cancel in a barrier. There is no zero-point, thermal, spin–orbit or added dispersion term.", "known_errors": "Against measured barriers of interstitials, r²SCAN missed 13 in covalent semiconductors, mostly silicon, by 0.11 eV on average (at worst 0.75 too low); 5 of H, Li and He in TiO₂, SnO₂ and In₂O₃ by 0.42 eV on average (at worst 1.15 too low); and 10 loosely measured ones, most in nitrides, by 0.43 eV on average (at worst 1.15 too low). HSE06 did about as well. None was of a halogen or in HfO₂, ZrO₂ or Al₂O₃, and a measured barrier can include trapping or be along a harder direction. The search can miss a lower form or path. A second one, with other random starts and twice the effort, moved 3 of 97 barriers by over 0.1 eV. VASP, on the same structures, came within 0.02 eV of 18 r²SCAN barriers of closed-shell defects in hosts with a gap, on average, and 0.11 at worst.", "migration_barrier_eV": {"r2SCAN": 1.54, "HSE06": 1.53}, "r2SCAN_barrier_is_for_travel": "along [0 1 0]", "directions": {"about": "These are r²SCAN's as relaxed, and those by extent count from form A. Directions and planes are in the conventional cell, and stand for their equivalents, which together may span more dimensions than one path does. All but the lowest had a lighter search, and so are upper bounds.", "r2SCAN_barriers_by_extent_of_travel_eV": {"along [0 1 0]": 1.54, "within the (2 0 1) plane": 3.34, "in all three dimensions": 3.49}, "if_it_never_rests_on_a_host_site": {"r2SCAN_barrier_eV": 0.5, "from_a_form_whose_r2SCAN_energy_is_eV": 1.04, "which_is": "N 0.7 Å from a site of O, with a displaced O atom 2.4 Å from it. Nearest to the guest are 4 Al at 1.76 to 1.92 Å."}}, "path": {"about": "Structures and energies here are r²SCAN's as relaxed, before the final single points, and energies count from form A. A letter stands for all of a form's copies by symmetry, and a hop may be taken either way. Up to five of the lowest forms are listed, with those on the path. Other atoms than those named may lie well off their sites.", "forms": {"A": {"r2SCAN_energy_eV": 0.0, "is": "N on a site of O, with a displaced O atom 2.8 Å from it. Nearest to the guest are 4 Al at 1.83 to 1.95 Å."}, "B": {"r2SCAN_energy_eV": 0.07, "is": "N on a site of O, with a displaced O atom 3.2 Å from it. Nearest to the guest are 4 Al at 1.80 to 1.92 Å."}, "C": {"r2SCAN_energy_eV": 0.14, "is": "N on a site of O, with a displaced O atom 2.8 Å from it. Nearest to the guest are 4 Al at 1.81 to 1.91 Å."}, "D": {"r2SCAN_energy_eV": 0.31, "is": "N on a site of O, with a displaced O atom 3.1 Å from it. Nearest to the guest are 3 Al at 1.78 to 1.87 Å."}, "E": {"r2SCAN_energy_eV": 0.62, "is": "N on a site of O, with a displaced O atom 2.8 Å from it. Nearest to the guest are 4 Al at 1.80 to 1.92 Å."}, "F": {"r2SCAN_energy_eV": 1.27, "is": "N between the sites. Nearest to the guest are 4 Al at 1.88 to 1.92 Å."}}, "hops": [{"hop": 1, "between": ["F", "F"], "largest_moves": "N by 1.6 Å", "r2SCAN_energies_along_it_eV": [1.27, 1.4, 1.54, 1.53, 1.37, 1.27], "is_the_highest": true}], "a_sequence_of_hops_that_repeats": [1], "at_the_highest_saddle": "Nearest to the guest are 4 Al at 1.87 to 2.01 Å.", "r2SCAN_top_of_the_lowest_path_found_that_passes_through_A_as_relaxed_eV": 3.11}, "r2SCAN_as_relaxed_by_sites_in_the_supercell_eV": {"100": 1.68, "240": 1.54, "100, for the larger cell's form and saddle": 1.68}, "structures": {"about": "The cells are the host's r²SCAN ones. The atoms are those within 4.5 Å of the guest, in Å from it, as r²SCAN relaxed them. The saddle needn't lie beside the lowest form.", "space_group": "C2/m (12)", "conventional_cell_ang": [[11.807, 0.0, 0.0], [0.0, 2.909, 0.0], [-1.365, 0.0, 5.451]], "supercell_ang": [[2.729, 8.728, -10.903], [2.729, -8.728, -10.903], [-13.171, 0.0, 5.451]], "lowest_form": ["N 0.00 0.00 0.00", "Al 1.34 0.00 -1.24", "Al -1.52 0.00 -1.08", "Al -0.16 -1.41 1.33", "Al -0.16 1.41 1.33", "O -0.47 0.00 2.57", "O -1.96 -1.71 0.92", "O -1.96 1.71 0.92", "O -0.72 0.00 -2.75", "O 1.73 -1.47 1.75", "O 1.73 1.47 1.75", "O 2.31 -1.49 -0.91", "O 2.30 1.49 -0.91", "O -1.70 -1.75 -1.66", "O -1.71 1.75 -1.66", "O 0.06 -3.01 0.05", "O 0.06 3.01 0.05", "Al 2.64 0.00 2.00", "O 1.61 0.00 -3.01", "Al 1.33 -2.91 -1.20", "Al 1.33 2.91 -1.20", "Al -1.84 -3.00 -0.47", "Al -1.84 3.00 -0.47", "O -3.52 0.00 -0.92", "O -0.35 -2.94 2.56", "O -0.35 2.94 2.56", "O 3.96 0.00 0.77", "Al -1.73 1.35 -3.40", "Al -1.73 -1.35 -3.40", "Al -3.24 -1.47 2.05", "Al -3.24 1.47 2.05", "O 0.97 -2.90 -2.92", "O 0.97 2.90 -2.92", "Al -0.02 0.00 4.25", "Al 4.11 -1.46 -0.61", "Al 4.11 1.46 -0.61", "Al 2.67 -2.91 2.01", "Al 2.67 2.91 2.01"], "highest_saddle": ["N 0.00 0.00 0.00", "Al -1.42 -0.78 -0.94", "Al 1.45 0.62 1.02", "Al -1.30 0.56 1.39", "Al 1.34 -0.70 -1.32", "O 2.11 0.84 -0.66", "O -2.02 -1.03 0.77", "O -0.23 -0.86 -2.42", "O 0.25 0.67 2.51", "O -1.20 2.25 0.68", "O 1.21 -2.39 -0.55", "Al -1.47 2.05 -1.04", "O -2.47 0.64 -1.35", "Al 1.54 -2.26 1.16", "O 2.49 -0.81 1.45", "O -0.21 2.12 -2.32", "Al 1.71 2.20 -1.80", "O 0.25 -2.30 2.41", "Al -1.66 -2.38 1.91", "O 2.47 2.08 1.52", "O -2.44 -2.26 -1.41", "O 1.73 0.76 -3.15", "O -3.28 0.77 1.56", "Al -0.06 0.62 -3.69", "O 3.33 -0.95 -1.47", "O -1.69 -0.97 3.28", "O 1.29 3.58 -0.57", "Al 0.09 -0.81 3.79", "O -1.25 -3.76 0.68", "Al 1.61 3.56 1.17", "Al 3.99 0.66 -1.08", "Al -1.58 -3.73 -1.06", "Al -3.94 -0.84 1.19", "O -1.66 2.28 3.25", "Al -1.53 3.58 1.86", "O 1.69 -2.45 -3.14", "Al 0.11 2.10 3.79", "Al -0.08 -2.28 -3.69", "O 0.34 3.62 2.43", "Al 1.56 -3.74 -1.74", "O -0.30 -3.79 -2.32", "O -1.93 0.64 -4.01"]}, "warnings_in_any_run_including_those_set_aside": {"cutoff_below_recommended": "The cutoff of 420 eV is below the recommended 500 eV.", "neb_end_point": "The last end point is at least 0.063 eV higher than another geometry on the same side of the energy maximum, so the barrier from this end point is underestimated.", "barrier_in_doubt": "The path is highest at an end point, so it has no barrier, to the accuracy of force_tolerance.", "lost_moment": "An atom or the cell lost its initial magnetic moment."}, "run_times": ["a first look at one charge, with several r²SCAN relaxations side by side, in our DFT code (101 atoms): 245 s on 16 vCPUs (AMD EPYC).", "a stretch of the search, which is many r²SCAN relaxations and elastic bands, in our DFT code, 4 runs (101 to 241 atoms): 2,831 to 6,356 s each on 16 vCPUs (AMD EPYC, Intel Xeon).", "r²SCAN single point, in our DFT code, 2 runs (101 atoms): 15 to 18 s each on 16 vCPUs (AMD EPYC).", "r²SCAN single point, at the higher cutoff and on the finer mesh, in our DFT code, 4 runs (241 atoms): 28 to 45 s each on 16 vCPUs (AMD EPYC).", "relaxations in r²SCAN and then in HSE06, in our DFT code, 3 runs (101 atoms): 56 to 60 s each on 16 vCPUs (AMD EPYC).", "elastic bands in r²SCAN and then in HSE06, with their ends' relaxations, in our DFT code (101 atoms): 319 s on 16 vCPUs (AMD EPYC).", "HSE06 single point, in our DFT code (101 atoms): 36 s on 16 vCPUs (AMD EPYC).", "r²SCAN single points that test a closed shell against spin-polarised states, in our DFT code, 3 runs (101 to 241 atoms): 40 to 104 s each on 16 vCPUs (AMD EPYC)."]}